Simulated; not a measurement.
{"material": "amorphous B₆₀Al₄₀ oxide", "family": "silicate glasses and oxynitrides", "design": {"base": "B", "second": "Al", "second_percent": 40, "third": null, "third_percent": 0, "fourth": null, "fourth_percent": 0, "nitrogen": 0}, "nominal_atomic_percent": {"Al": 16.0, "B": 24.0, "O": 60.0}, "method": "The learned potential PET-MAD-S 1.6 cooled 6 melts of about 100 atoms (starting temperature 3100 to 3600 K) at 84 to 99 K/ps, with its pressure corrected to DFT's, to 45% of their starting temperature, and then to 300 K in a few ps. r²SCAN+rVV10 then relaxed each glass's atoms and volume at 0 K. Springs kept the hot anions from pairing. So fast a quench leaves more disorder than a real glass has, and the composition may really crystallise or unmix. VASP then calculated the cells in r²SCAN+rVV10 at one k-point, without spin. A cell counts as relaxed if no force is over 0.15 eV/Å. A learned potential proposes how the ions follow a strain or a field, and directions in which it slides are pinned. That can leave one cell's modulus a fifth too high. The moduli are Voigt's averages, an upper bound. Neighbours are counted within 1.32 times the cation's usual distance to its three nearest anions, and their means are over the cations. The mean bond length averages each kind of bond's median. The formation energy is from the elements' crystals and molecules, whose runs had their own cutoff and k-meshes, with no correction. The electrons' responses are plain r²SCAN's. The spectrum is of independent electrons on a finer mesh, with the empty bands raised by HSE06's shift. Tauc's line is fitted where α is 30,000 to 200,000 per cm, and no gap is given where it ends well below the cells' lowest transitions. The index is at 633 nm, from ε∞ in a finite field, with that spectrum's dispersion.", "check_against_measurements": {"summary": "Against measurements on dense films and bulk glasses of oxides and oxynitrides, this method's mean error, and its root-mean-square error in a change, were: density 1% low and 5% (45 cases); Young's modulus 18% low and 21% (29 cases); index 1% high and 3% (34 cases); dielectric constant κ 3% low and 37% (76 cases); Tauc gap 13% low and 23% (31 cases, and 1 with no value). Over amorphous materials of all sorts, they were 1% high and 2% for 50 bond lengths, and 1% high and 13% for 53 coordination numbers. No formation energy or thermal conductivity was compared.", "properties": {"density": {"bar": "met", "least_change_taken_as_resolved": "12%"}, "Young's modulus": {"bar": "missed, with an error in a change of 21% (23% among films), against a bar of 11% and 64% for predicting no change", "least_change_taken_as_resolved": "26%"}, "refractive index": {"bar": "missed, with an error in a change of 4.1% among films, against a bar of 3.5% and 19% for predicting no change", "least_change_taken_as_resolved": "7%"}, "dielectric constant κ": {"bar": "missed, with an error in a change of 37% (45% among films), against a bar of 15% and 90% for predicting no change", "least_change_taken_as_resolved": "57%"}, "Tauc gap": {"bar": "missed, with an error in a change of 23%, against a bar of 9% and 39% for predicting no change", "least_change_taken_as_resolved": "26%"}, "mean bond length": {"bar": "missed, with an error in a change of 2.7% among films, against a bar of 2% and 22% for predicting no change", "least_change_taken_as_resolved": "4%"}, "mean coordination number": {"bar": "missed, with an error in a change of 13% (15% among films), against a bar of 10% and 69% for predicting no change", "least_change_taken_as_resolved": "17%"}}}, "density_g_per_cm3": {"mean": 2.398, "standard_error": 0.054, "cells": 6}, "youngs_modulus_gpa": {"mean": 65.014, "standard_error": 2.824, "cells": 5}, "refractive_index": {"mean": 1.551, "standard_error": 0.009, "cells": 4}, "static_dielectric_constant": {"mean": 5.288, "standard_error": 0.087, "cells": 4}, "tauc_gap_ev": {"mean": 6.874, "standard_error": 0.03, "cells": 4}, "mean_coordination": {"mean": 3.65, "standard_error": 0.048, "cells": 6}, "mean_bond_length_angstrom": {"mean": 1.588, "standard_error": 0.004, "cells": 6}, "formation_energy_ev_per_atom": {"mean": -2.772, "standard_error": 0.007, "cells": 6}, "reuss_lower_bound_on_youngs_modulus_gpa": 54.296, "neighbours": {"Al": {"O": {"number": 4.5, "median_distance_angstrom": 1.808}}, "B": {"O": {"number": 3.083, "median_distance_angstrom": 1.373}}, "O": {"Al": {"number": 1.2, "median_distance_angstrom": 1.808}, "B": {"number": 1.233, "median_distance_angstrom": 1.373}}}, "spectrum": {"note": "Near and below the gap it includes the defect states that so fast a quench leaves.", "photon_energy_ev": [5.9, 6.4, 6.9, 7.4, 7.9, 8.4, 8.9, 9.4, 9.9], "epsilon_2": [0.001, 0.008, 0.04, 0.099, 0.23, 0.482, 0.864, 1.355, 1.907]}, "notes_on_the_results": {"remarks": ["Cell 6 gave no elastic constants.", "HSE06's highest filled and lowest empty levels at Γ, which may be a defect's, lie 5.88, 6.27, 6.21, 5.97 eV apart in the cells. It puts the six levels on each side of the gap 1.14 eV further apart, on average, than r²SCAN does.", "Tauc's line is fitted to the cells' mean r²SCAN spectrum of independent electrons, raised by that much, where α is 30,000 to 200,000 cm⁻¹. α first reaches 10,000 cm⁻¹ at 7.10 eV and 100,000 cm⁻¹ at 8.35 eV.", "The cells' own indices are 1.555, 1.564, 1.525, 1.561, and those cells' mean density is 2.351 g/cm³."]}, "run_times": ["melt and quench on the learned potential PET-MAD-S 1.6 (with VASP's single points, to correct its pressure), 6 runs (100 atoms): 3,195 to 3,721 s each on 4 vCPUs (Intel Xeon).", "r²SCAN+rVV10 relaxation in VASP, 6 runs (100 atoms): 214 to 372 s each on 16 vCPUs (AMD EPYC, Intel Xeon).", "r²SCAN response to a field in VASP, 4 runs (100 atoms): 612 to 992 s each on 16 vCPUs (AMD EPYC, Intel Xeon).", "r²SCAN+rVV10 force constants in VASP, 4 runs (100 atoms): 440 to 599 s each on 16 vCPUs (AMD EPYC, Intel Xeon).", "r²SCAN+rVV10 elastic constants in VASP, 6 runs (100 atoms): 553 to 963 s each on 16 vCPUs (AMD EPYC, Intel Xeon).", "HSE06 levels in VASP, 4 runs (100 atoms): 69 to 99 s each on 16 vCPUs (AMD EPYC, Intel Xeon).", "r²SCAN optical spectrum in VASP, 4 runs (100 atoms): 289 to 778 s each on 16 vCPUs (AMD EPYC, Intel Xeon)."]}